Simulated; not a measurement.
{"formula": "Sr4Zn3", "space_group": "R-3m", "property": "plasma frequency and Fermi velocity", "method": {"name": "r²SCAN", "program": "The DFT code and BoltzTraP2 26.3.1", "known_error": "In our tests on 28 metals, its plasma frequencies missed the measured ones by 13% in the median and were mostly too high, most of all in the magnets Fe and FeSn, at 1.7 and 2.6 times the measured."}, "notes": ["BoltzTraP2 interpolated the bands from 338 irreducible k-points. The sums over the Fermi surface are at 300 K, without spin–orbit coupling. The plasma frequency is Drude's, unscreened. All electrons are taken to have one mean free path λ, which isn't calculated. Correlations that make electrons heavier are left out.", "These are the figures of the magnetic order that is given, and can change much with that order."], "structure": {"cell": {"a": 5.519, "c": 26.838}, "sites": [["Sr", "6c", 0, 0, 0.1235], ["Sr", "6c", 0, 0, 0.3737], ["Zn", "3a", 0, 0, 0], ["Zn", "6c", 0, 0, 0.2509]], "relaxed_in": "r²SCAN", "starting_structure": "a calculated one from the Alexandria database"}, "values": {"plasma_frequency_eV": 1.98, "rms_fermi_velocity_1e5_m_per_s": 2.89, "resistivity_times_mean_free_path_1e-16_ohm_m2": 39.2, "lowest_plasma_frequency_eV": 1.82, "highest_plasma_frequency_eV": 2.06, "resistivity_times_mean_free_path_along_best_axis_1e-16_ohm_m2": 36.7, "resistivity_times_mean_free_path_along_worst_axis_1e-16_ohm_m2": 45.5}, "ground_state": {"method": "r²SCAN", "program": "dft", "energy_above_hull_meV_per_atom": null, "magnetic_order": "antiferromagnetic", "kind_of_order_is_decided_in_this_method": null}, "notes_on_the_results": {"notes": ["The plasma frequency is 2.06 eV in the ab plane and 1.82 along c, with a root mean square of 1.98. On their own k-mesh, these sums have 0.61 states per eV and atom at the Fermi level.", "The resistivity times λ is 36.7 × 10⁻¹⁶ Ω m² in the ab plane and 45.5 along c, with a harmonic mean of 39.2.", "The remaining notes are on the crystal's structure and ground state.", "The spin density's absolute value adds up to 1.10 μB per formula unit, and the moments within atomic spheres, without their signs, to 0.35. Before it's relaxed, this state lies 1.3 meV per atom below the one without spin, and 1.3 on a finer k-mesh. DFT often gives a metal weak moments that the real one lacks, so this one's may not be real.", "The lowest ferrimagnetic state lies 1.1 meV per atom above this one, with the full k-points and before either is relaxed.", "The energy above the hull has no value, since the competing phases weren't searched for spins that no one atom holds, which could lower them too. The crystal's state without spin lies at least 64 meV per atom above the hull, by our list of measured and predicted phases in the same method, and perhaps much more."]}, "run_times": {"this_property": ["r²SCAN single point with band energies, 3 runs (14 atoms, 196 k-points, spin-polarised): from 67 s (bands at 21 k-points) to 3.9 min (bands at 140 k-points) on 4 vCPUs (Intel Xeon), summing to 6.7 min.", "r²SCAN single point with band energies, 4 runs (14 atoms, 196 k-points, spin-polarised): from 71 s (bands at 338 k-points) to 1.9 min (bands at 320 k-points) on 16 vCPUs (Intel Xeon), summing to 5.9 min.", "BoltzTraP2, band interpolation and Boltzmann transport, 4 runs (14 atoms, 16 bands): from 4 s (49 irreducible k-points) to 8 s (338 irreducible k-points) on 4 vCPUs (AMD EPYC), summing to 22 s.", "Together these used 2.1 vCPU-hours."]}}